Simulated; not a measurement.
{"formula": "HgCdTeSe", "space_group": "R3m", "property": "point defect", "of": {"defect": "Sm on Hg's site"}, "method": {"name": "HSE06 supercell at one k-point, with the atoms held where r²SCAN+rVV10 left them after a search in PBEsol, and corrected for its size, with the 4f electrons of Sm held in the core, as many as Sm³⁺ has", "program": "VASP 6.6.1, with our DFT code for the band gap and the permittivities, and pydefect 0.10.1 for the correction", "known_error": "This sort of defect wasn't checked systematically, but donors' levels deeper than 0.1 eV were 0.3 eV from measured ones on average, and anion vacancies' 0.5 eV; any level at which the 4f shell of Sm gains or loses an electron is missing, and so is any charge that needs one; those tests had no host whose gap r²SCAN closes."}, "notes": ["Charges from +1 to −1 were calculated, in a supercell of 48 atoms whose images lie 11.8 Å apart. There, at one mean-value k-point, away from Γ, VASP relaxed eleven defect structures with PBEsol, and then, with r²SCAN+rVV10, the best at each charge that the defect held. A relaxation stops, often at its first step in the second functional, once it is predicted to gain under 4 meV more in the first or 8 meV in the second, and that gain is counted. One that runs out of steps may have up to 50 meV left. The size correction (after Kumagai and Oba) uses a static permittivity of 13.4 to 15.1 by axis, from our DFT code's perturbation theory with r²SCAN. That functional gives this crystal next to no gap, so the permittivity is a rough one, from a coarse k-mesh that avoids the points of high symmetry.", "A shallow level's depth isn't the hybrid's own, since the model takes its mass and permittivity from the study in r²SCAN."], "caution": "Some of these results are doubtful; see the notes after them.", "values": {"host_band_gap_eV": 0.4, "stable_charges": [1, 0], "transition_levels": [{"charges": "+1/0", "above_valence_band_eV": 0.4, "below_conduction_band_eV": 0.0, "kind": "shallow donor"}]}, "structure": {"cell": {"a": 4.474, "c": 21.856}, "sites": [["Hg", "3a", 0, 0, 0], ["Cd", "3a", 0, 0, 0.4892], ["Te", "3a", 0, 0, 0.6189], ["Se", "3a", 0, 0, 0.122]], "relaxed_in": "r²SCAN+rVV10", "starting_structure": "a calculated one from the Alexandria database"}, "ground_state": {"method": "r²SCAN+rVV10", "program": "our DFT code", "energy_above_hull_meV_per_atom": 41, "magnetic_order": "none"}, "notes_on_the_results": {"notes": ["VASP then ran HSE06 on two of the defect's structures and on the perfect cell, with the atoms held. Those are the states that were stable in r²SCAN or might become so, and the hybrid hasn't tested any other charge. The valence-band top is the perfect cell's highest level, moved by r²SCAN's step from its k-point to the true top, and the gap of 0.4 eV is HSE06's by our DFT code. Spin–orbit coupling is left out, and may narrow that gap by up to a few tenths of an eV.", "As the Fermi level rises through the gap, the defect's charge goes from +1 to 0. (+1/0) is shallow: no deeper state of its electron was found, and a hydrogen-like model with a calculated band mass of 0.064 free-electron masses binds it by under 0.01 eV. No negative state was found to be stable in the gap.", "Counting from the valence-band top, the study from r²SCAN+rVV10's energies, in the same gap, has (+1/0) shallow, under 0.01 eV from the conduction-band bottom by a hydrogen-like model.", "At a charge of +1, it has 1 Se at 2.77 Å and 3 Te at 2.96 Å, where Hg had 1 Se at 2.67 Å and 3 Te at 2.79 Å, and lies 0.3 Å off the site.", "In HSE06 some of the charge is in a band at a charge of 0, so that state is left out.", "The 4f electrons of Sm are held in the core, so any band edge, level or trapping that they would bring is left out. At a charge of −1 the extra electrons spread widely from each of the search's usual starting structures that settled in PBEsol, whose conduction band lies too low. So four distorted starting structures were relaxed again at a k-point where that band lies 0.53 eV higher. The lowest structure that kept those electrons localised was relaxed in r²SCAN+rVV10 at the usual k-point, and kept them there too.", "These further numbers aren't settled. A state at a charge of 0 isn't counted, since some of the charge is in a band. If it is counted, then by HSE06's own states, at +1 and 0, (+1/0) lies 0.90 eV inside the conduction band. The energy of so spread an electron depends on the cell. At its one k-point, the perfect crystal's lowest empty level lies 1.11 eV above the conduction-band bottom, and the electron gains up to 0.09 eV by exchange with itself.", "With so narrow a gap in r²SCAN the bands are far from parabolic, so the band mass is rough, and so is a shallow level's depth. Only the nearest neighbours are listed, so longer bonds may be left out.", "In r²SCAN+rVV10 the crystal's bands meet or nearly do, so its step to the valence-band top is rough.", "The remaining notes are on the crystal's structure and ground state.", "The ground state's bands, in r²SCAN+rVV10, touch or overlap only slightly, and that functional can close a real gap."]}, "run_times": {"this_property": ["Our DFT code, r²SCAN single point, 2 runs (4 atoms): 7 s (108 k-points) and 29 s (1,728 k-points) on 4 vCPUs (AMD EPYC).", "Our DFT code, r²SCAN single point with band energies, 2 runs (4 atoms, 392 k-points): 11 s (bands at 3 k-points) and 26 s (bands at 180 k-points) on 4 vCPUs (AMD EPYC).", "Our DFT code, r²SCAN single point with band energies (4 atoms, 392 k-points, bands at 663 k-points): 16 s on 16 vCPUs (AMD EPYC).", "Our DFT code, HSE06 single point (4 atoms, 108 k-points): 21 s on 16 vCPUs (AMD EPYC).", "Our DFT code, HSE06 single point with band energies (4 atoms, 108 k-points, bands at 3 k-points): 17 s on 16 vCPUs (Intel Xeon 6975P-C).", "Our DFT code, r²SCAN single point with band energies (4 atoms, 196 k-points, bands at 4 k-points): 5 s on 4 vCPUs (Intel Xeon 6975P-C).", "Our DFT code, r²SCAN DFPT permittivity and Born charges with their ground state (4 atoms, 64 k-points): 6.3 min on 4 vCPUs (Intel Xeon Platinum 8124M).", "Our DFT code, r²SCAN DFPT Γ-point phonons with their ground state (4 atoms, 64 k-points): 31 s on one H100 GPU.", "pydefect, finite-size charge corrections, 12 runs: 2 to 4 s each on 4 vCPUs (AMD EPYC), summing to 29 s.", "Its runs, timed or not, include those on the perfect crystal, and the semilocal search for the defect's structures."]}}